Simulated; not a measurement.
{"formula": "La7PN5", "space_group": "Cmcm", "property": "orbital make-up of the electronic states", "method": {"name": "r²SCAN, with Löwdin's projections of the states", "program": "our DFT code", "known_error": "In our tests on 61 crystals, our DFT code and VASP agreed within 0.05 eV on a centre and 1 point on a share nine times in ten, but another choice of orbitals often changes a share by 10 to 60% of itself, and typically moves a centre by 0.1 eV, or by 0.3 for an early metal's d and 0.7 for a metal's p."}, "notes": ["Our DFT code projects the states on free atoms' orbitals, made orthogonal by Löwdin's method, and our own script averages over energy, so counts and shares are approximate.", "A shell's centre is the mean energy of the middle 80% of its filled states, over all its element's atoms, and its marks are the means around their 10% and 90% points. Its count includes its share of the bonds, so a formally empty shell has one too.", "What a shell has below the lowest energy that is counted, as in the 2s bands of N, O and F, is left out, so its count can be short.", "Energies are from the Fermi level, and states are counted down to −12 eV. A shell may have gaps between its marks, so its centre is a mean and needn't be a level. Weight in a distant band can pull a mark far out, and the centre too.", "Densities of states are of both spins, and are converged to about 5%, except beside narrow peaks and in dips. Those at the Fermi level are averaged over about 0.1 eV, so beside a steep edge they take in its tail.", "The rest of the states lies in shells that aren't named, such as most elements' outer s, or in no orbital, as between the atoms. Most metals' empty p shells aren't projected on, so their neighbours' counts and shares take in part of that weight.", "The d shell of La is wide enough to take in part of the neighbours' states, so its weight in the filled states and at the Fermi level can be too high.", "The f shell of La is empty in the free atom, so its count is mixed in from other states, and its weight in the filled states and at the Fermi level depends much on the projection."], "values": {"filled_shells": {"La 5d": {"electrons_per_atom": 1.6, "centre_eV": -2.52, "lower_mark_eV": -3.8, "upper_mark_eV": -0.3}, "La 4f": {"electrons_per_atom": 0.2, "centre_eV": -2.43, "lower_mark_eV": -3.4, "upper_mark_eV": -0.6}, "P 3p": {"electrons_per_atom": 3.8, "centre_eV": -2.72, "lower_mark_eV": -3.7, "upper_mark_eV": -1.7}, "N 2p": {"electrons_per_atom": 3.9, "centre_eV": -2.74, "lower_mark_eV": -3.6, "upper_mark_eV": -1.9}}, "states_at_the_fermi_level_per_eV_per_atom": 0.3, "mean_states_per_eV_per_atom_in_ranges_from_the_fermi_level": {"−1.5 to 0 eV": 0.16, "−0.3 to 0 eV": 0.34, "0 to 0.3 eV": 0.32, "0 to 1.5 eV": 0.57}, "shares_at_the_fermi_level_percent": {"La 5d": 79, "La 4f": 9, "N 2p": 5, "P 3p": 1, "the rest": 6}, "states_at_the_fermi_level_per_eV_per_atom_of_its_element": {"La 5d": 0.44, "La 4f": 0.048, "P 3p": 0.046, "N 2p": 0.035}}, "structure": {"cell": {"a": 3.844, "b": 12.487, "c": 22.391}, "sites": [["La", "4c", 0, 0.4838, 0.25], ["La", "8f", 0, 0.0832, 0.6029], ["La", "8f", 0, 0.1829, 0.1659], ["La", "8f", 0, 0.3627, 0.5323], ["P", "4c", 0, 0.805, 0.25], ["N", "4a", 0, 0, 0], ["N", "8f", 0, 0.2759, 0.0735], ["N", "8f", 0, 0.4467, 0.6426]], "relaxed_in": "r²SCAN", "starting_structure": "a calculated one from the Alexandria database"}, "ground_state": {"method": "r²SCAN", "program": "our DFT code", "energy_above_hull_meV_per_atom": 6, "magnetic_order": "none"}, "notes_on_the_results": {"notes": ["Within 1.5 eV of the Fermi level the density of states, per eV and atom and averaged over about 0.1 eV, is highest (0.71) at +0.65 eV. Within 1.5 eV of the Fermi level it is lowest (0.006) at −1.20 eV."]}, "run_times": {"this_property": ["Our DFT code, r²SCAN single point with density of states (26 atoms, 300 k-points, 972-point k-mesh for the density of states): 3.2 min on 16 vCPUs (AMD EPYC)."]}}